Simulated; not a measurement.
{"formula": "TaFe4Cu", "space_group": "F-43m", "property": "magnetocrystalline anisotropy and orbital moments", "method": {"name": "r²SCAN with spin–orbit coupling, by second variation with a local stand-in for r²SCAN's exchange–correlation kernel in the spins' response", "program": "dft", "known_error": "We haven't tested its orbital moments against measurements."}, "notes": ["Orbital moments are means over a site's atoms, within atomic spheres, in second variation, and positive where parallel to the atom's spin.", "The finest k-mesh has 512 points, with 54 empty bands and a smearing of 0.1 eV.", "The remaining notes are on the crystal's structure and ground state.", "r²SCAN puts the magnetic metals Cr, Fe and Co too low in energy beside many of their compounds, so one that has been made can seem unstable, most of all where that element is among its competing phases.", "The magnetic orders were compared without spin–orbit coupling, which is strong on Ta, and can change which is lowest.", "r²SCAN can give a metal moments that are too large, or that the real one lacks, and can choose the wrong order."], "values": {"anisotropy_constant_MJ_per_m3": null, "spin_magnetisation_T": 1.16, "orbital_moments_μB": {"spins along a": {"Ta": -0.061, "Fe": 0.056, "Cu": 0.003}}}, "structure": {"cell": {"a": 6.699}, "sites": [["Ta", "4a", 0, 0, 0], ["Fe", "16e", 0.6248, 0.6248, 0.6248], ["Cu", "4c", 0.25, 0.25, 0.25]], "relaxed_in": "r²SCAN", "starting_structure": "a calculated one from the Alexandria database"}, "ground_state": {"method": "r²SCAN", "program": "dft", "energy_above_hull_meV_per_atom": 128, "magnetic_order": "ferrimagnetic"}, "notes_on_the_results": {"notes": ["Spin–orbit coupling is added to the collinear state by second variation. In r²SCAN the spin moments within atomic spheres are Ta −0.79, Fe 2.26 μB.", "The crystal and its order are cubic, so to second order in the coupling no direction is favoured. The fourth-order constant that is left isn't calculated. In a metal it is usually some hundredths of a MJ/m³, but can be much more where an atom has a large orbital moment."]}, "run_times": {"this_property": ["r²SCAN single point with force-theorem magnetic anisotropy (6 atoms, 8×8×8 k-mesh, spin-polarised): 35 s on 4 vCPUs (AMD EPYC)."]}}